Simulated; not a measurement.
{"series": "Ions by the loss of F from SiH₄₋ₙFₙ, in the gas", "what_changes": "the number of H ligands that F replaces, n", "about": "These values are gathered from the members' own records, and the series may have further members that aren't given here. A pair of members is compared in the methods that have both. The methods disagree on it if two put it in opposite orders, each by more than any stated margin, and it's otherwise too close to tell if one is within that margin. Signs are counted likewise. A percentage is null where the mean size is within the margin. Agreement between methods doesn't show that they're right.", "quantities": [{"quantity": "the threshold at 0 K of dissociative attachment, with the electron on what is lost, in eV", "methods_and_checks": ["A threshold is the least energy that an electron has to bring for the parts at rest, with no barrier or resonance calculated, and a negative one means that the step gives out energy. Single points in PySCF, in a triple-zeta basis with diffuse functions (quadruple zeta for CCSD(T)), on ωB97X-D3(BJ) structures, with a shared spin–orbit shift and, unless the value is vertical, zero-point energy. A member may never have been made. Each ion has the lowest form that any start reached. Other isomers weren't searched for, and may lie lower. Thresholds of attachment aren't checked against measurements."], "members": [{"member": "e⁻ + SiH3F → SiH3 + F⁻", "ωB97M-V": 3.11, "PBE0-D3(BJ)": 2.95, "r²SCAN-D4": 2.96, "B2GP-PLYP-D3(BJ)": 3.04, "CCSD(T)": 3.1}, {"member": "e⁻ + SiH2F2 → SiH2F + F⁻", "ωB97M-V": 3.48, "PBE0-D3(BJ)": 3.32, "r²SCAN-D4": 3.36, "B2GP-PLYP-D3(BJ)": 3.41, "CCSD(T)": 3.51}, {"member": "e⁻ + SiHF3 → SiHF2 + F⁻", "ωB97M-V": 3.66, "PBE0-D3(BJ)": 3.5, "r²SCAN-D4": 3.54, "B2GP-PLYP-D3(BJ)": 3.59, "CCSD(T)": 3.72}, {"member": "e⁻ + SiF4 → SiF3 + F⁻", "ωB97M-V": 3.68, "PBE0-D3(BJ)": 3.52, "r²SCAN-D4": 3.56, "B2GP-PLYP-D3(BJ)": 3.59, "CCSD(T)": 3.75}], "agreement": {"margin": 0.05, "all methods": {"on_each_member's_sign": {"agree": 4, "disagree": 0}, "on_each_pair's_order": {"agree": 5, "disagree": 0, "too_close_to_tell": 1}}, "PBE0-D3(BJ) against ωB97M-V": {"on_each_member's_sign": {"agree": 4, "disagree": 0}, "on_each_pair's_order": {"agree": 5, "disagree": 0, "too_close_to_tell": 1}, "mean_difference": -0.16, "mean_absolute_difference_as_percent_of_the_mean_size": 4.6, "mean_absolute_difference_in_changes_between_members_as_percent_of_their_mean_size": 0.0}, "r²SCAN-D4 against ωB97M-V": {"on_each_member's_sign": {"agree": 4, "disagree": 0}, "on_each_pair's_order": {"agree": 5, "disagree": 0, "too_close_to_tell": 1}, "mean_difference": -0.128, "mean_absolute_difference_as_percent_of_the_mean_size": 3.7, "mean_absolute_difference_in_changes_between_members_as_percent_of_their_mean_size": 4.8}, "B2GP-PLYP-D3(BJ) against ωB97M-V": {"on_each_member's_sign": {"agree": 4, "disagree": 0}, "on_each_pair's_order": {"agree": 5, "disagree": 0, "too_close_to_tell": 1}, "mean_difference": -0.075, "mean_absolute_difference_as_percent_of_the_mean_size": 2.2, "mean_absolute_difference_in_changes_between_members_as_percent_of_their_mean_size": 3.2}, "CCSD(T) against ωB97M-V": {"on_each_member's_sign": {"agree": 4, "disagree": 0}, "on_each_pair's_order": {"agree": 5, "disagree": 0, "too_close_to_tell": 1}, "mean_difference": 0.0375, "mean_absolute_difference_as_percent_of_the_mean_size": 1.2, "mean_absolute_difference_in_changes_between_members_as_percent_of_their_mean_size": 14.3}}}, {"quantity": "the threshold at 0 K of dissociative ionisation, in eV", "methods_and_checks": ["A threshold is the least energy that an electron has to bring for the parts at rest, with no barrier or resonance calculated, and a negative one means that the step gives out energy. Single points in PySCF, in a triple-zeta basis with diffuse functions (quadruple zeta for CCSD(T)), on ωB97X-D3(BJ) structures, with a shared spin–orbit shift and, unless the value is vertical, zero-point energy. A member may never have been made. Each ion has the lowest form that any start reached. Other isomers weren't searched for, and may lie lower. The check that follows covers only the members that are marked as within it. On 16 measured thresholds of dissociative ionisation (of halomethanes, three hydrides and three carbonyls), ωB97M-V is off by a mean of 0.25 eV (2.1%), which passes the limit of 3% that was set beforehand, as do its trends."], "members": [{"member": "e⁻ + SiH3F → SiH3⁺ + F + 2 e⁻", "ωB97M-V": 14.42, "PBE0-D3(BJ)": 14.4, "r²SCAN-D4": 14.59, "B2GP-PLYP-D3(BJ)": 14.41, "CCSD(T)": 14.54}, {"member": "e⁻ + SiH2F2 → SiH2F⁺ + F + 2 e⁻", "ωB97M-V": 14.77, "PBE0-D3(BJ)": 14.74, "r²SCAN-D4": 14.91, "B2GP-PLYP-D3(BJ)": 14.79, "CCSD(T)": 14.9}, {"member": "e⁻ + SiHF3 → SiHF2⁺ + F + 2 e⁻", "ωB97M-V": 15.27, "PBE0-D3(BJ)": 15.23, "r²SCAN-D4": 15.37, "B2GP-PLYP-D3(BJ)": 15.3, "CCSD(T)": 15.41}, {"member": "e⁻ + SiF4 → SiF3⁺ + F + 2 e⁻", "ωB97M-V": 16.02, "PBE0-D3(BJ)": 15.98, "r²SCAN-D4": 16.09, "B2GP-PLYP-D3(BJ)": 16.06, "CCSD(T)": 16.17}], "agreement": {"margin": 0.05, "all methods": {"on_each_member's_sign": {"agree": 4, "disagree": 0}, "on_each_pair's_order": {"agree": 6, "disagree": 0}}, "PBE0-D3(BJ) against ωB97M-V": {"on_each_member's_sign": {"agree": 4, "disagree": 0}, "on_each_pair's_order": {"agree": 6, "disagree": 0}, "mean_difference": -0.0325, "mean_absolute_difference_as_percent_of_the_mean_size": 0.2, "mean_absolute_difference_in_changes_between_members_as_percent_of_their_mean_size": 1.3}, "r²SCAN-D4 against ωB97M-V": {"on_each_member's_sign": {"agree": 4, "disagree": 0}, "on_each_pair's_order": {"agree": 6, "disagree": 0}, "mean_difference": 0.12, "mean_absolute_difference_as_percent_of_the_mean_size": 0.8, "mean_absolute_difference_in_changes_between_members_as_percent_of_their_mean_size": 6.4}, "B2GP-PLYP-D3(BJ) against ωB97M-V": {"on_each_member's_sign": {"agree": 4, "disagree": 0}, "on_each_pair's_order": {"agree": 6, "disagree": 0}, "mean_difference": 0.02, "mean_absolute_difference_as_percent_of_the_mean_size": 0.2, "mean_absolute_difference_in_changes_between_members_as_percent_of_their_mean_size": 3.0}, "CCSD(T) against ωB97M-V": {"on_each_member's_sign": {"agree": 4, "disagree": 0}, "on_each_pair's_order": {"agree": 6, "disagree": 0}, "mean_difference": 0.135, "mean_absolute_difference_as_percent_of_the_mean_size": 0.9, "mean_absolute_difference_in_changes_between_members_as_percent_of_their_mean_size": 1.9}}}, {"quantity": "the threshold at 0 K of dissociative attachment, with the electron on what remains, in eV", "methods_and_checks": ["A threshold is the least energy that an electron has to bring for the parts at rest, with no barrier or resonance calculated, and a negative one means that the step gives out energy. Single points in PySCF, in a triple-zeta basis with diffuse functions (quadruple zeta for CCSD(T)), on ωB97X-D3(BJ) structures, with a shared spin–orbit shift and, unless the value is vertical, zero-point energy. A member may never have been made. Each ion has the lowest form that any start reached. Other isomers weren't searched for, and may lie lower. Thresholds of attachment aren't checked against measurements."], "members": [{"member": "e⁻ + SiH3F → SiH3⁻ + F", "ωB97M-V": 5.0, "PBE0-D3(BJ)": 4.86, "r²SCAN-D4": 4.98, "B2GP-PLYP-D3(BJ)": 5.15, "CCSD(T)": 5.07}, {"member": "e⁻ + SiH2F2 → SiH2F⁻ + F", "ωB97M-V": 5.27, "PBE0-D3(BJ)": 5.16, "r²SCAN-D4": 5.33, "B2GP-PLYP-D3(BJ)": 5.43, "CCSD(T)": 5.4}, {"member": "e⁻ + SiHF3 → SiHF2⁻ + F", "ωB97M-V": 5.18, "PBE0-D3(BJ)": 5.11, "r²SCAN-D4": 5.31, "B2GP-PLYP-D3(BJ)": 5.34, "CCSD(T)": 5.36}, {"member": "e⁻ + SiF4 → SiF3⁻ + F", "ωB97M-V": 4.47, "PBE0-D3(BJ)": 4.45, "r²SCAN-D4": 4.68, "B2GP-PLYP-D3(BJ)": 4.64, "CCSD(T)": 4.71}], "agreement": {"margin": 0.05, "all methods": {"on_each_member's_sign": {"agree": 4, "disagree": 0}, "on_each_pair's_order": {"agree": 5, "disagree": 0, "too_close_to_tell": 1}}, "PBE0-D3(BJ) against ωB97M-V": {"on_each_member's_sign": {"agree": 4, "disagree": 0}, "on_each_pair's_order": {"agree": 5, "disagree": 0, "too_close_to_tell": 1}, "mean_difference": -0.085, "mean_absolute_difference_as_percent_of_the_mean_size": 1.7, "mean_absolute_difference_in_changes_between_members_as_percent_of_their_mean_size": 15.5}, "r²SCAN-D4 against ωB97M-V": {"on_each_member's_sign": {"agree": 4, "disagree": 0}, "on_each_pair's_order": {"agree": 5, "disagree": 0, "too_close_to_tell": 1}, "mean_difference": 0.095, "mean_absolute_difference_as_percent_of_the_mean_size": 2.1, "mean_absolute_difference_in_changes_between_members_as_percent_of_their_mean_size": 29.5}, "B2GP-PLYP-D3(BJ) against ωB97M-V": {"on_each_member's_sign": {"agree": 4, "disagree": 0}, "on_each_pair's_order": {"agree": 6, "disagree": 0}, "mean_difference": 0.16, "mean_absolute_difference_as_percent_of_the_mean_size": 3.2, "mean_absolute_difference_in_changes_between_members_as_percent_of_their_mean_size": 2.3}, "CCSD(T) against ωB97M-V": {"on_each_member's_sign": {"agree": 4, "disagree": 0}, "on_each_pair's_order": {"agree": 5, "disagree": 0, "too_close_to_tell": 1}, "mean_difference": 0.155, "mean_absolute_difference_as_percent_of_the_mean_size": 3.1, "mean_absolute_difference_in_changes_between_members_as_percent_of_their_mean_size": 21.7}}}]}